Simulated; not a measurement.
{"material": "NbReSi", "space_group": "Ima2 (46)", "method": "Plane-wave PAW DFT in our DFT code, on a perfect, fully ordered crystal, which may really be disordered, or stable only at another pressure or temperature. The main method, r²SCAN, relaxed it at 0 K within its space group, and searched its primitive cell for a lower electronic or magnetic state. Its Fermi surface is in r²SCAN, PBEsol, LAK (the meta-GGA of Lebeda, Aschebrock and Kümmel), HSE06 and r²SCAN with spin–orbit coupling, all from that structure and any moments, with no further search. Spin–orbit coupling is left out unless it's named. The interpolated bands were cut into sheets at a row of energies, for a thermal mean at 295 K, and Chambers's formula was summed over the electrons' semiclassical orbits on them, without magnetic breakdown. Except in any section on phonons, the scattering isn't calculated. Every state is assumed to have either the same mean free path λ or the same relaxation time, whose size then cancels from the weak-field Hall coefficient. In PBEsol and r²SCAN with spin–orbit coupling the sheets are the program's coarser ones, since the run with the usual ones failed. The Hall tensors for assumed scattering in PBEsol and r²SCAN with spin–orbit coupling, at 295 K, and any bands' parts of them, come instead from further runs, in which our own code summed the weak-field limit of Chambers's formula over the sheets' triangles, with no orbits. Those sheets were cut at the usual accuracy.", "definitions": "The Hall tensor R is that of E = (R B) × J, and is negative for electrons. Its mean is a third of its trace. The Hall density is 1/|eR|, from that mean, and counts the carriers only for a single round pocket. ρλ is the resistivity times an equal path, and its mean is that of the mean conductivity. The Hall mobility is the size of the mean R over the mean resistivity, so in an anisotropic metal it mixes directions. It's left out where the anisotropy is extreme, or puts it above the mobility for every choice of axes. The ballistic conductance is per area of the named plane. x lies along a, y in the plane of a and b, and z at right angles to both.", "tests": "Our tests, as shares of a Hall tensor's largest component (or of 0.5e-10 m³/C, if that is more), for assumed scattering: in the main method, finer meshes and sheets moved about 4,000 metals' tensors at 0 K by a median 0.3%, about one in 100 by over 10%, and the worst by 56%. Our own sum over the triangles stands in for the orbits where the usual sheets failed, where ρλ differs over tenfold between directions, or where the tensors at 0 and 295 K lie very far apart. In PBEsol, VASP with BoltzTraP2 repeated 131 cells of up to 8 atoms within a median 2.5% for equal paths and 5% for equal times, though a tenth were over about 20% off, and the worst 73%. The finer settings moved the mean transverse magnetoresistance at 100 T nm by a median 0.3% of itself and up to 20%, where it's over 0.001%. HSE06's k-mesh is twice as coarse as the others', and neither it nor the phonons' meshes were tested.", "lab_check": "Our Hall coefficients missed their lab check, which was fixed beforehand for equal paths. In 15 nonmagnetic compounds at room temperature, two of them silicides and none an aluminide, the main method's differed from the measured ones by a median 59%, with one sign wrong, and 5 of 14 elements' signs were wrong too. For equal times the compounds' differed by 57%, with no sign wrong. With the phonons' own scattering they differed by 39%, with no sign wrong, in the 14 that gave a value. Most of the measurements are of films or were read off figures, and three doubtful ones were left out. Other studies of three of our worst misses, which we looked for only afterwards, differ from those used by up to tenfold and lie nearer to ours, so these figures may overstate our errors up to twofold.", "doubts": ["Some of these results are doubtful; see the notes after them."], "with_the_phonons'_scattering": "Its phonons weren't calculated, so its stability is unchecked too.", "Hall_coefficient_at_295_K_for_assumed_scattering_1e-10_m3_C": {"r²SCAN": {"equal_mean_free_paths": {"field along a": 14.9, "field along b": -8.14, "field along c": 5.97, "mean": 4.24}, "equal_relaxation_times": {"field along a": 12.4, "field along b": -14.2, "field along c": -1.07, "mean": -0.976}}, "PBEsol": {"equal_mean_free_paths": {"field along a": 11.1, "field along b": -8.49, "field along c": 4.59, "mean": 2.38}, "equal_relaxation_times": {"field along a": 5.65, "field along b": -12.7, "field along c": 0.096, "mean": -2.33}}, "LAK": {"equal_mean_free_paths": {"field along a": 14.4, "field along b": -7.92, "field along c": 5.39, "mean": 3.95}, "equal_relaxation_times": {"field along a": 13.4, "field along b": -15.4, "field along c": -1.55, "mean": -1.16}}, "HSE06": {"equal_mean_free_paths": {"field along a": 7.46, "field along b": -14.2, "field along c": 3.81, "mean": -0.961}, "equal_relaxation_times": {"field along a": 8.9, "field along b": -15.3, "field along c": 3.73, "mean": -0.877}}, "r²SCAN with spin–orbit coupling": {"equal_mean_free_paths": {"field along a": 11.6, "field along b": -4.3, "field along c": 1.49, "mean": 2.94}, "equal_relaxation_times": {"field along a": 12.0, "field along b": -13.1, "field along c": -9.59, "mean": -3.56}}}, "its_mean_for_equal_paths": {"sign": "The methods disagree on its sign.", "range_across_methods_1e-10_m3_C": 5.2, "as_percent_of_their_mean_size": 180.0, "equal_times_give_the_opposite_sign_in": ["r²SCAN", "PBEsol", "LAK", "r²SCAN with spin–orbit coupling"]}, "by_band_in_r²SCAN_for_equal_paths": {"about": "The bands near the Fermi level, upwards in energy, but for those with next to no part. Two that a screw axis sticks together on a face of the zone count as one.", "bands": [{"percent_of_the_conductivity": 1.0, "part_of_the_mean_Hall_coefficient_1e-10_m3_C": 0.558}, {"percent_of_the_conductivity": 54.3, "part_of_the_mean_Hall_coefficient_1e-10_m3_C": 12.3}, {"percent_of_the_conductivity": 43.3, "part_of_the_mean_Hall_coefficient_1e-10_m3_C": -7.3}, {"percent_of_the_conductivity": 1.4, "part_of_the_mean_Hall_coefficient_1e-10_m3_C": -1.31}]}, "magnetoresistance": {"about": "The rise of the resistivity in a field, in % and to no finer than 0.001, for equal paths. It depends only on the field times the path. A mean is over fields and currents along x, y and z. These values have no lab check.", "transverse_mean": {"r²SCAN": {"100 T nm": 2.0, "1000 T nm": 64.0}, "PBEsol": {"100 T nm": 2.4, "1000 T nm": 70.0}, "LAK": {"100 T nm": 1.7, "1000 T nm": 59.0}, "HSE06": {"100 T nm": 1.2, "1000 T nm": 49.0}, "r²SCAN with spin–orbit coupling": {"100 T nm": 2.6, "1000 T nm": 66.0}}, "longitudinal_mean": {"r²SCAN": {"100 T nm": 0.69, "1000 T nm": 15.0}, "PBEsol": {"100 T nm": 0.92, "1000 T nm": 18.0}, "LAK": {"100 T nm": 0.55, "1000 T nm": 13.0}, "HSE06": {"100 T nm": 0.28, "1000 T nm": 6.2}, "r²SCAN with spin–orbit coupling": {"100 T nm": 0.88, "1000 T nm": 17.0}}, "in_r²SCAN_at_100_T_nm": {"field along x": {"current along x": 0.53, "current along y": 1.5, "current along z": 2.2}, "field along y": {"current along x": 1.4, "current along y": 0.61, "current along z": 2.2}, "field along z": {"current along x": 2.3, "current along y": 2.2, "current along z": 0.93}}}, "Fermi_surface": {"r²SCAN": {"rho_lambda_1e-16_ohm_m2": {"along a": 32.5, "along b": 36.2, "along c": 45.9, "mean": 37.4}, "mean_speed_1e5_m_s": 2.33, "ballistic_conductance_1e15_S_m2": {"(001)": 0.166, "(100)": 0.209, "(010)": 0.197, "(110)": 0.21, "(101)": 0.204, "(011)": 0.18, "(111)": 0.204}}, "PBEsol": {"rho_lambda_1e-16_ohm_m2": {"along a": 27.2, "along b": 34.2, "along c": 41.7, "mean": 33.3}, "mean_speed_1e5_m_s": 2.06, "ballistic_conductance_1e15_S_m2": {"(001)": 0.187, "(100)": 0.25, "(010)": 0.214, "(110)": 0.243, "(101)": 0.231, "(011)": 0.199, "(111)": 0.23}}, "LAK": {"rho_lambda_1e-16_ohm_m2": {"along a": 37.2, "along b": 38.4, "along c": 49.0, "mean": 40.9}, "mean_speed_1e5_m_s": 2.57, "ballistic_conductance_1e15_S_m2": {"(001)": 0.152, "(100)": 0.185, "(010)": 0.184, "(110)": 0.188, "(101)": 0.185, "(011)": 0.167, "(111)": 0.187}}, "HSE06": {"rho_lambda_1e-16_ohm_m2": {"along a": 53.4, "along b": 45.1, "along c": 67.0, "mean": 53.7}, "mean_speed_1e5_m_s": 3.68, "ballistic_conductance_1e15_S_m2": {"(001)": 0.107, "(100)": 0.132, "(010)": 0.149, "(110)": 0.138, "(101)": 0.137, "(011)": 0.128, "(111)": 0.14}}, "r²SCAN with spin–orbit coupling": {"rho_lambda_1e-16_ohm_m2": {"along a": 32.2, "along b": 39.1, "along c": 48.3, "mean": 38.8}, "mean_speed_1e5_m_s": 2.14, "ballistic_conductance_1e15_S_m2": {"(001)": 0.157, "(100)": 0.21, "(010)": 0.187, "(110)": 0.206, "(101)": 0.199, "(011)": 0.172, "(111)": 0.199}}}, "at_0_K": {"Hall_coefficient_1e-10_m3_C": {"r²SCAN": {"equal_mean_free_paths": {"field along a": 25.2, "field along b": -0.825, "field along c": 12.8, "mean": 12.4}, "equal_relaxation_times": {"field along a": 16.5, "field along b": -14.1, "field along c": 1.08, "mean": 1.15}}, "LAK": {"equal_mean_free_paths": {"field along a": 17.6, "field along b": -6.57, "field along c": 10.4, "mean": 7.15}, "equal_relaxation_times": {"field along a": 14.6, "field along b": -16.8, "field along c": 0.573, "mean": -0.552}}, "HSE06": {"equal_mean_free_paths": {"field along a": 4.96, "field along b": -13.4, "field along c": 3.31, "mean": -1.71}, "equal_relaxation_times": {"field along a": 8.68, "field along b": -15.2, "field along c": 5.65, "mean": -0.302}}}, "largest_change_of_a_component_with_finer_meshes_and_sheets_in_r²SCAN": {"equal_mean_free_paths": {"1e-10_m3_C": 0.053, "percent_of_the_largest_component": 0.2}, "equal_relaxation_times": {"1e-10_m3_C": 0.025, "percent_of_the_largest_component": 0.1}}}, "copper_calculated_likewise": {"Hall_coefficient_at_295_K_1e-10_m3_C": {"with_the_phonons'_scattering": {"r²SCAN": -0.399, "PBEsol": -0.389, "RPBE": -0.477}, "equal_mean_free_paths": {"r²SCAN": -0.357, "PBEsol": -0.358, "LAK": -0.35, "HSE06": -0.375}, "equal_relaxation_times": {"r²SCAN": -0.452, "PBEsol": -0.453, "LAK": -0.444, "HSE06": -0.472}}, "transverse_magnetoresistance_at_100_T_nm_percent": {"r²SCAN": 0.027, "PBEsol": 0.027, "LAK": 0.027, "HSE06": 0.028}}, "structure_in_r²SCAN": {"conventional_cell": {"lengths_A": [6.9467, 11.5721, 6.7034], "angles_deg": [90.0, 90.0, 90.0]}, "primitive_vectors_A": [[-3.4734, 5.786, 3.3517], [3.4734, -5.786, 3.3517], [3.4734, 5.786, -3.3517]], "fractional_sites": [["Nb", 0.0029, 0.2499, 0.253], ["Nb", 0.9969, 0.7499, 0.747], ["Nb", 0.5926, 0.6305, 0.4621], ["Nb", 0.1684, 0.1305, 0.5379], ["Nb", 0.5804, 0.1341, 0.9462], ["Nb", 0.1879, 0.6341, 0.0538], ["Re", 0.338, 0.338, 0.0], ["Re", 0.338, 0.838, 0.5], ["Re", 0.8419, 0.2485, 0.6596], ["Re", 0.5889, 0.1823, 0.3404], ["Re", 0.5889, 0.7485, 0.9066], ["Re", 0.8419, 0.6823, 0.0934], ["Si", 0.6238, 0.8496, 0.2742], ["Si", 0.5754, 0.3496, 0.7258], ["Si", 0.2545, 0.5901, 0.6713], ["Si", 0.9188, 0.5833, 0.3287], ["Si", 0.9188, 0.0901, 0.8356], ["Si", 0.2545, 0.0833, 0.1644]]}, "notes_on_the_results": {"doubts": ["In HSE06 the program warned of a possible lower state, with a gap or unpaired spins, though true metals can get that warning too. None was searched for.", "The mean Hall coefficient's sign depends on the scattering: r²SCAN's for equal paths is the opposite of that for equal times, and so may be wrong.", "In r²SCAN its bands' parts of the mean Hall coefficient for equal paths nearly cancel, so unequal scattering could change even its sign."]}, "run_times": ["relaxation of the crystal in our DFT code, with no result as it ran out of memory: 393 s on 32 vCPUs (Intel Xeon).", "r²SCAN relaxation of the crystal, with a search for lower electronic states, in our DFT code (18 atoms): 211 s on one H100.", "r²SCAN Fermi sheets at 295 K, with their orbits in a magnetic field, in our DFT code (18 atoms): 434 s on 16 vCPUs (AMD EPYC).", "r²SCAN Fermi sheets at 0 K, with their orbits in a magnetic field, in our DFT code, 2 runs (18 atoms): 104 to 136 s each on 16 vCPUs (AMD EPYC, Intel Xeon).", "PBEsol Fermi sheets at 295 K, with their orbits in a magnetic field, in our DFT code, in which at least one calculation stopped for want of memory: 178 s on 16 vCPUs (Intel Xeon).", "PBEsol Fermi sheets at 295 K, with their orbits in a magnetic field, in our DFT code (18 atoms): 106 s on 16 vCPUs (AMD EPYC).", "LAK Fermi sheets at 295 K, with their orbits in a magnetic field, in our DFT code (18 atoms): 725 s on 16 vCPUs (Intel Xeon).", "LAK Fermi sheets at 0 K, with their orbits in a magnetic field, in our DFT code (18 atoms): 163 s on 16 vCPUs (AMD EPYC).", "HSE06 Fermi sheets at 295 K, with their orbits in a magnetic field, in our DFT code (18 atoms): 925 s on 16 vCPUs (Intel Xeon).", "HSE06 Fermi sheets at 0 K, with their orbits in a magnetic field, in our DFT code (18 atoms): 536 s on 16 vCPUs (Intel Xeon).", "r²SCAN with spin–orbit coupling Fermi sheets at 295 K, with their orbits in a magnetic field, in our DFT code, in which at least one calculation stopped for want of memory: 847 s on 16 vCPUs (AMD EPYC).", "r²SCAN with spin–orbit coupling Fermi sheets at 295 K, with their orbits in a magnetic field, in our DFT code (18 atoms): 727 s on 16 vCPUs (Intel Xeon).", "PBEsol Fermi sheets at 295 K, for the sum over their triangles, in our DFT code (18 atoms): 465 s on 16 vCPUs (Intel Xeon).", "r²SCAN with spin–orbit coupling Fermi sheets at 295 K, for the sum over their triangles, in our DFT code, in which at least one calculation stopped for want of memory: 251 s on 16 vCPUs (AMD EPYC).", "r²SCAN with spin–orbit coupling Fermi sheets at 295 K, for the sum over their triangles, in our DFT code, in which at least one calculation stopped for want of memory (18 atoms): 798 s on 32 vCPUs (Intel Xeon).", "r²SCAN with spin–orbit coupling Fermi sheets at 295 K, for the sum over their triangles, in our DFT code (18 atoms): 1,761 s on 32 vCPUs (AMD EPYC)."]}